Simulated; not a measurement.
{"formula": "Ca2CoIrO6", "space_group": "P-1", "property": "Mössbauer parameters", "of": {"nucleus": "193Ir"}, "method": {"name": "r²SCAN", "program": "dft", "known_error": "These runs use the DFT code's usual PAW data, as the ground state did."}, "notes": ["The hyperfine field rests on the calculated magnetic order, leaves out its orbital and dipolar parts, which can be as large, and isn't given as a value. It has hardly been tested at this nucleus, and may be several times off.", "Spin–orbit coupling is left out, which can move the gradients at and beside Ir. In our tests it moved some heavy elements' by next to nothing, and Bi's in Bi₂Se₃ by over half.", "The gradients are those of the magnetic state, whose order, uneven filling of the orbitals or slight distortion can give a site a gradient or an asymmetry that the structure's symmetry forbids.", "The gradient at Ir depends on how its open d shell is filled, which spin–orbit coupling, left out here, can change. In our tests on four salts of Fe with nearly degenerate d orbitals, the splittings were mostly 1.6 to 3 times too large.", "Where the asymmetry is near 1, the signs and Vzz's axis say little.", "The remaining notes are on the crystal's structure and ground state.", "The crystal's structure is within 0.1 Å of space group C2/m.", "With spin–orbit coupling a gap in r²SCAN+U is usually too narrow, so it needn't be nearer the real one than the gap without.", "The magnetic orders were compared without spin–orbit coupling, which is strong on Ir, and can change which is lowest.", "r²SCAN+U can choose the wrong magnetic order, or give one to a crystal that really has none.", "With a U, an order of the d orbitals can distort a crystal far more than it really does."], "caution": "The crystal's structure or ground state is in some doubt; see the notes after the results.", "structure": {"cell": {"a": 5.422, "b": 5.446, "c": 5.488, "alpha": 90.52, "beta": 119.33, "gamma": 119.76}, "sites": [["Ca", "2i", 0.4819, 0.2475, 0.7315], ["Co", "1a", 0, 0, 0], ["Ir", "1g", 0, 0.5, 0.5], ["O", "2i", 0.0086, 0.8002, 0.3152], ["O", "2i", 0.1051, 0.7426, 0.8406], ["O", "2i", 0.4862, 0.6859, 0.6819]], "relaxed_in": "r²SCAN+U (U = 2.3 eV on Co)", "starting_structure": "a calculated one from the Alexandria database"}, "values": {"sites": {"Ir": {"isomer_shift_mm_per_s": 0.65, "quadrupole_splitting_mm_per_s": 0.51, "Vzz_1e21_V_per_m2": 2.96, "asymmetry": 0.85, "Vzz_axis": "at 64° to its shortest bond (to O)", "contact_hyperfine_field_T": null}}}, "ground_state": {"method": "r²SCAN+U", "program": "dft", "energy_above_hull_meV_per_atom": 33, "magnetic_order": "antiferromagnetic"}, "notes_on_the_results": {"notes": ["The parameters are for atoms at rest. Velocities are for the γ ray of 73 keV. They are calculated without the U, on the structure and in the magnetic order that r²SCAN+U gave. The splitting has the sign of eQVzz, for the ground level's tabulated quadrupole moment Q of +751 mb (Stone, IAEA, INDC(NDS)-0833, 2021).", "At Ir the calculation gives a contact hyperfine field of size 84.4 T.", "By Löwdin's projections in the DFT code, Ir's d orbitals hold 6.61 electrons, and dxy + dx²−y² − (dxz + dyz)/2 − dz² is 0.00, with z along the axis of Vzz. These counts move charge from anions to cations, so they compare only between sites with like neighbours, and to about 0.03 electron. A positive imbalance makes Vzz more positive, but uneven p orbitals, which aren't counted, often outweigh it.", "The isomer shift is against Ir metal, from the density at the nucleus by a straight line that is fitted to the measured shifts of 7 sites. So few sites make the known error itself unsure, and five of them are complex ions, which we calculated in salts of our own choice.", "The remaining notes are on the crystal's structure and ground state.", "The crystal's relaxation began in space group C2/m with 10 atoms in the primitive cell, and didn't keep that symmetry.", "Another structure of this formula, one from the Materials Project in space group P2_1/c, lies 26 meV per atom below the crystal.", "The electrons with a U may settle in several states, and this is the lowest that a search found in this cell.", "The crystal has moments on Ir, which has no U, and in our tests on such compounds the gap in r²SCAN+U was typically a third of HSE06's."]}, "run_times": {"this_property": ["r²SCAN single point with electric field gradients (20 atoms, 180 k-points, spin-polarised): 74 s on 16 vCPUs (Intel Xeon).", "r²SCAN single point, 3 runs (20 atoms, spin-polarised): from 19 s (36 k-points) to 70 s (180 k-points) on 16 vCPUs (AMD EPYC), summing to 2.5 min.", "Together these used 60 vCPU-minutes."]}}